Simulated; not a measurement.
{"formula": "Y2MoO3(SeO3)3", "space_group": "P-1", "property": "point defect", "of": {"defect": "Cl on O's site", "site": ["O", "2i", 0.2133, 0.1665, 0.9549]}, "method": {"name": "HSE06 supercell at one k-point, with the atoms held where r²SCAN left them after a search in PBEsol, and corrected for its size", "program": "VASP 6.6.1, with our DFT code for the band gap and the permittivities, and pydefect 0.10.1 for the correction"}, "notes": ["Charges from +1 to −1 were calculated, in a supercell of 108 atoms whose images lie 9.9 Å apart. There, at one mean-value k-point, away from Γ, VASP relaxed twelve defect structures with PBEsol, and then, with r²SCAN, the best at each charge that the defect held. A relaxation stops, often at its first step in the second functional, once it is predicted to gain under 4 meV more in the first or 8 meV in the second, and that gain is counted. One that runs out of steps may have up to 50 meV left. The size correction (after Kumagai and Oba) uses a static permittivity of 9.2 to 13.0 by axis. Of three sites it is on the one that is lowest at a charge of +1, by 0.15 and 0.37 eV in PBEsol. Its other charges were started only there, and on another site its levels may differ. Of the twelve sites that O has, only three were calculated.", "Only the nearest neighbours are listed, so longer bonds may be left out.", "In such a compound of Mo, HSE06's gap may be too wide as well as too narrow, and the levels' depths err with it.", "The remaining notes are on the crystal's structure and ground state.", "In a wide-gap oxide of Ti, V, Nb, Ta, Mo or W, the gap in r²SCAN is typically 0 to 15% below the measured edge of absorption, by our tests."], "caution": "Some of these results are doubtful; see the notes after them.", "values": {"host_band_gap_eV": 4.18, "stable_charges": [1, 0], "transition_levels": [{"charges": "+1/0", "above_valence_band_eV": 2.36, "below_conduction_band_eV": 1.83}]}, "structure": {"cell": {"a": 6.513, "b": 7.086, "c": 10.783, "alpha": 84.84, "beta": 73.19, "gamma": 86.46}, "sites": [["Y", "2i", 0.2027, 0.1825, 0.1686], ["Y", "2i", 0.2676, 0.3608, 0.4909], ["Mo", "2i", 0.2782, 0.1077, 0.7946], ["Se", "2i", 0.2026, 0.6604, 0.2167], ["Se", "2i", 0.2123, 0.8599, 0.5064], ["Se", "2i", 0.3424, 0.6368, 0.8578], ["O", "2i", 0.0402, 0.1916, 0.393], ["O", "2i", 0.0593, 0.8723, 0.1959], ["O", "2i", 0.0816, 0.6001, 0.3816], ["O", "2i", 0.1, 0.4996, 0.149], ["O", "2i", 0.1775, 0.8287, 0.8208], ["O", "2i", 0.2133, 0.1665, 0.9549], ["O", "2i", 0.2817, 0.0381, 0.5831], ["O", "2i", 0.3062, 0.3255, 0.7011], ["O", "2i", 0.3585, 0.662, 0.5403], ["O", "2i", 0.4269, 0.3453, 0.2706], ["O", "2i", 0.4499, 0.7282, 0.9617], ["O", "2i", 0.4533, 0.9752, 0.2323]], "relaxed_in": "r²SCAN", "starting_structure": "a measured one from the Crystallography Open Database"}, "ground_state": {"method": "r²SCAN", "program": "our DFT code", "energy_above_hull_meV_per_atom": 0, "magnetic_order": "none"}, "notes_on_the_results": {"notes": ["VASP then ran HSE06 on three of the defect's structures and on the perfect cell, with the atoms held. Those are the states that were stable in r²SCAN or might become so, and the hybrid hasn't tested any other charge. The valence-band top is the perfect cell's highest level, moved by r²SCAN's step from its k-point to the true top, and the gap of 4.2 eV is HSE06's by our DFT code.", "As the Fermi level rises through the gap, the defect's charge goes from +1 to 0. (+1/0) lies 2.36 eV above the valence-band top and 1.83 eV below the conduction-band bottom. No negative state was found to be stable in the gap (though the crossing (0/−1) lies only 0.38 eV inside the conduction band).", "Counting from the valence-band top, the study from r²SCAN's energies, in the same gap, has (+1/0) at 2.54 eV.", "At a charge of +1, it has 1 Mo at 2.31 Å, 1 Y at 2.61 Å and 1 O at 2.75 Å, where O had 1 Mo at 1.74 Å, 1 Y at 2.30 Å and 1 O at 2.77 Å, and lies 0.4 Å off the site. At a charge of 0, with one unpaired electron and 82% of the atoms' spin on one Mo, it has 1 Mo at 2.35 Å, 1 Y at 2.56 Å and 1 O at 2.84 Å, where O had 1 Mo at 1.74 Å, 1 Y at 2.30 Å and 1 O at 2.77 Å, and lies 0.4 Å off the site.", "At a charge of −1, HSE06 leaves a force of 1.3 eV/Å, net of any in the perfect cell, on an atom of a localised state that misses being stable by 0.38 eV, so that state might gain up to some tenths of an eV by relaxing."], "on_the_method": {"known_error": "Twenty donors' levels were 0.13 eV from measured ones on average, but the eight deeper than 0.1 eV were 0.3 off and the worst 1.2."}}, "run_times": {"this_property": ["Our DFT code, r²SCAN single point (36 atoms, 24 k-points): 10 s on 16 vCPUs (AMD EPYC).", "Our DFT code, HSE06 single point with band energies (36 atoms, 12 k-points, bands at 3 k-points): 4.8 min on 16 vCPUs (AMD EPYC).", "Our DFT code, r²SCAN single point with band energies (36 atoms, 48 k-points, bands at 4 k-points): 17 s on 16 vCPUs (AMD EPYC).", "Our DFT code, r²SCAN DFPT Γ-point phonons, permittivity and Born charges with their ground state (36 atoms, 24 k-points, further k-points of its own for the field's response): 2.1 min on 16 vCPUs (AMD EPYC).", "pydefect, finite-size charge corrections, 13 runs: 2 to 4 s each on 4 vCPUs (AMD EPYC), summing to 33 s.", "Its runs, timed or not, include those on the perfect crystal, and the semilocal search for the defect's structures."]}}